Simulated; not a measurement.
{"material": "amorphous SiO₂/largely crystalline HfO₂ with an oxide layer of 75% P and 25% Li", "family": "dipole layers between amorphous silica and largely crystalline hafnia", "design": {"dopant": "Li", "codopant": "P", "share": 75}, "added_cations_1e14_per_cm2": {"Li": 1.81, "P": 5.44}, "method": "Learned potentials made this structure. NEP89 quenched the two films, and PET-MAD relaxed them, and then, with every mass set to 25 u, melted the middle of the stack at 5000 K, held it at 3200 K for 4.5 ps, cooled it to 1400 K in 9 ps and then to 100 K, and relaxed it. r²SCAN at 500 eV (PAW, Γ point, dipole correction) then relaxed it for up to 12 steps, towards 0.12 eV/Å. Atoms tagged 0 stayed where the potentials put them, and those tagged 2 moved as one body. The undoped stacks' and crystalline oxides' values were calculated beforehand in the DFT code, with the same PAW files. A threshold shift is the vacuum step of a blank, which is the same stack with a layer of HfO₂, less this stack's. In trials with P alone, no chain of bonds joined the silica to the hafnia in 3 of 16 cells. The shift of such a cell is that of two separate faces with the oxide between them, and not of a bonded gate stack.", "check_against_measurements": "This method missed its check: for six elements, differences between mean shifts were 0.32 V off, where 0.25 was allowed and predicting no change gives 0.44. That supports a large change's direction, and not its size. The other quantities are unchecked. No measured shift was compared for Li. No measured shift was compared for P.", "limits": "There is no silicon channel, gate metal or fixed charge, and the layer was put at the interface by hand. The potentials have no explicit long-range electrostatics. PET-MAD's energies favour large dipoles more than r²SCAN's do, so it probably exaggerates differences between layers. The slab's free faces can set its gap. The melt's height is fixed by an assumed volume for each oxide, which the added thickness mostly repeats.", "note": "This is one small glass. Its step scatters from glass to glass by 0.6 to 1.2 V, depending on the layer, so only the mean of many is a prediction. A state's shares are as the DFT code divides it among the atoms, and another division would give other shares.", "zero_of_the_shifts": "The blank only adds HfO₂ to HfO₂, which should shift nothing, yet its vacuum step lies 0.26 ± 0.05 V from that of the stack with no layer, for an unknown cause. So the zero of these shifts is unsure by about that much, and those from the blank were mostly more negative than the measured ones.", "threshold_shift_of_all_cells_V": {"mean": -0.681, "standard_error": 0.123, "cells": 127, "mean_from_the_stack_with_no_layer": -0.417}, "r2SCAN": {"vacuum_step_hafnia_less_silica_eV": 0.667, "slab_gap_eV": 3.593, "highest_filled_state_shares": {"Si": 0.0, "O": 0.95, "Hf": 0.05, "P": 0.0, "Li": 0.0}, "lowest_empty_state_shares": {"Si": 0.31, "O": 0.68, "Hf": 0.0, "P": 0.0, "Li": 0.0}, "threshold_shift_V": -2.195, "largest_force_left_eV_per_angstrom": 0.102, "dopants": {"Li": {"effective_coordination_number": 2.75, "oxygen_bond_angstrom": 1.961, "share_of_its_oxygens_on_Si": 0.0, "share_of_its_oxygens_on_Hf": 0.83}, "P": {"effective_coordination_number": 3.89, "oxygen_bond_angstrom": 1.54, "share_of_its_oxygens_on_Si": 0.13, "share_of_its_oxygens_on_Hf": 0.74}}, "Si_O_Si_bridges": 46, "oxygens_on_one_Si": 4, "O_O_bonds": 0}, "structure_from_the_learned_potentials": {"cell_angstrom": [10.5, 10.5, 29.0], "elements": "Si O O O O O O O O O Si O Si O O Si Si Si O O O O Si O O O O O Si O O Si O O O Si Si O O O O O O O O Si O Si O O Si Si Si O Si Si Si Si O O Si O O Si O O O Si O O Si O O O Hf Hf Hf O O Hf Hf O O O O Hf O O O Hf O O Hf O O O Hf O O Hf Hf Hf O Hf O O O O Hf O Hf O O O Hf Hf O O O O Hf O Hf O Hf O O O O Hf O O O O O O O Hf O O O O Hf Hf O O O O O O P Li P O O O P O O P P O P O O O O Li", "tags": "101111111000101100001001001001001111110001001000101111111000110011000111211211111111222211121212121221211221222221112122212122121222112111211222111111111111111111111111", "positions_angstrom": [[6.777, 4.193, 11.309], [1.604, 3.578, 8.413], [9.092, 1.674, 9.225], [1.899, 0.597, 12.12], [7.783, 5.378, 11.712], [8.152, 9.808, 9.759], [9.965, 1.597, 11.686], [5.93, 4.583, 9.972], [5.646, 9.676, 10.504], [5.848, 6.997, 8.776], [1.526, 3.075, 6.88], [8.261, 9.441, 5.149], [9.177, 2.492, 10.584], [1.726, 1.472, 6.814], [9.98, 6.762, 11.542], [0.951, 6.76, 10.876], [8.939, 3.014, 5.795], [4.393, 4.19, 6.822], [9.164, 0.213, 7.272], [5.529, 4.785, 5.763], [3.862, 1.042, 10.224], [5.599, 0.946, 5.977], [9.341, 0.075, 5.654], [10.142, 9.768, 12.672], [7.541, 5.536, 7.333], [2.897, 3.779, 6.216], [2.086, 2.881, 10.852], [0.413, 10.182, 5.392], [8.28, 0.438, 8.592], [2.042, 7.13, 12.022], [4.138, 5.215, 8.055], [7.196, 8.347, 5.781], [1.524, 5.37, 10.308], [7.44, 7.891, 11.408], [0.606, 10.227, 10.099], [0.386, 0.263, 11.618], [1.524, 9.167, 9.239], [5.808, 3.889, 12.55], [1.435, 9.415, 7.632], [3.192, 10.084, 5.744], [8.231, 4.339, 5.092], [10.115, 3.758, 10.266], [5.116, 2.912, 7.518], [6.744, 0.899, 8.307], [8.467, 6.643, 9.436], [7.1, 5.345, 5.773], [7.702, 2.66, 6.818], [7.386, 6.855, 8.277], [3.051, 9.153, 9.814], [7.171, 6.848, 5.093], [1.195, 3.866, 9.93], [4.96, 5.756, 9.365], [2.929, 1.635, 11.4], [7.695, 2.885, 11.063], [4.351, 10.106, 9.598], [8.446, 6.682, 11.055], [7.176, 9.423, 11.013], [1.708, 10.411, 6.376], [7.702, 8.119, 7.31], [9.097, 1.572, 5.003], [4.359, 3.681, 13.222], [3.441, 4.938, 12.769], [4.488, 10.1, 7.973], [6.295, 1.896, 7.116], [0.918, 7.726, 9.585], [3.84, 2.139, 12.674], [5.653, 8.899, 5.799], [4.717, 10.113, 6.364], [10.487, 3.394, 6.306], [4.135, 6.332, 10.628], [3.512, 6.443, 12.13], [1.962, 7.501, 17.783], [4.654, 6.032, 23.997], [1.295, 5.901, 20.301], [2.992, 0.275, 20.116], [6.093, 9.535, 22.47], [10.082, 2.374, 18.722], [3.898, 9.087, 20.141], [7.466, 9.424, 16.598], [4.916, 2.834, 18.454], [1.937, 7.791, 19.769], [6.021, 7.698, 14.909], [6.387, 9.682, 20.28], [6.231, 6.011, 20.4], [2.212, 6.034, 23.946], [0.842, 2.534, 22.465], [9.904, 9.534, 23.996], [4.978, 0.785, 22.179], [10.199, 8.005, 19.388], [7.568, 0.817, 16.402], [9.245, 7.053, 17.288], [10.227, 7.784, 22.182], [7.23, 7.515, 16.559], [4.979, 7.783, 22.183], [4.377, 9.588, 14.315], [10.228, 4.285, 22.181], [7.341, 0.923, 19.765], [2.212, 2.534, 23.938], [7.616, 7.81, 18.796], [8.758, 4.282, 23.574], [6.095, 2.534, 22.475], [7.503, 4.397, 19.819], [9.904, 6.033, 23.996], [5.573, 7.776, 19.659], [5.458, 7.317, 17.61], [4.978, 4.282, 22.182], [2.254, 0.781, 21.983], [3.745, 6.759, 19.416], [0.843, 6.035, 22.47], [2.212, 9.537, 23.943], [3.506, 4.281, 23.571], [7.463, 2.536, 23.952], [7.506, 4.279, 21.99], [3.525, 4.464, 18.25], [2.209, 4.153, 19.793], [3.539, 6.405, 17.378], [7.506, 0.789, 21.99], [8.652, 2.599, 20.112], [7.505, 7.783, 21.989], [4.653, 9.533, 23.994], [3.506, 0.782, 23.568], [2.958, 10.366, 18.097], [6.092, 6.032, 22.472], [6.258, 1.294, 18.023], [3.507, 7.782, 23.572], [7.463, 9.537, 23.943], [5.947, 1.098, 15.343], [2.256, 4.285, 21.984], [1.324, 9.694, 20.344], [8.757, 7.783, 23.573], [9.906, 2.532, 23.994], [10.227, 0.783, 22.178], [8.798, 0.873, 18.217], [0.88, 2.674, 20.255], [4.653, 2.531, 23.997], [3.453, 2.327, 19.781], [1.059, 1.318, 17.634], [4.126, 1.206, 14.865], [7.463, 6.035, 23.945], [8.92, 5.853, 19.58], [3.59, 1.912, 16.902], [2.255, 7.783, 21.988], [0.843, 9.534, 22.469], [8.758, 0.783, 23.573], [8.503, 2.846, 15.75], [8.778, 3.862, 17.932], [1.962, 5.377, 16.173], [8.593, 8.458, 14.138], [10.055, 4.838, 16.027], [4.324, 3.268, 14.746], [8.769, 9.785, 13.525], [10.106, 2.015, 14.804], [2.4, 0.858, 17.083], [6.115, 2.519, 20.292], [1.127, 3.016, 15.513], [3.634, 7.412, 15.484], [9.06, 7.201, 18.841], [4.407, 7.418, 13.066], [0.919, 3.927, 17.936], [4.596, 8.086, 14.507], [8.621, 4.224, 16.428], [7.667, 10.199, 12.399], [1.019, 4.22, 16.38], [7.624, 5.293, 16.101], [6.227, 4.26, 18.332], [8.83, 0.472, 14.516], [2.35, 0.339, 15.646], [0.548, 7.083, 16.627]]}, "structure_after_r2SCAN": {"cell_angstrom": [10.5, 10.5, 29.0], "elements": "Si O O O O O O O O O Si O Si O O Si Si Si O O O O Si O O O O O Si O O Si O O O Si Si O O O O O O O O Si O Si O O Si Si Si O Si Si Si Si O O Si O O Si O O O Si O O Si O O O Hf Hf Hf O O Hf Hf O O O O Hf O O O Hf O O Hf O O O Hf O O Hf Hf Hf O Hf O O O O Hf O Hf O O O Hf Hf O O O O Hf O Hf O Hf O O O O Hf O O O O O O O Hf O O O O Hf Hf O O O O O O P Li P O O O P O O P P O P O O O O Li", "tags": "101111111000101100001001001001001111110001001000101111111000110011000111211211111111222211121212121221211221222221112122212122121222112111211222111111111111111111111111", "positions_angstrom": [[6.776, 4.239, 11.315], [1.604, 3.578, 8.413], [9.067, 1.671, 9.24], [1.925, 0.718, 12.079], [7.819, 5.39, 11.694], [8.139, 9.768, 9.708], [9.978, 1.686, 11.683], [5.897, 4.634, 9.998], [5.62, 9.764, 10.478], [5.848, 6.997, 8.776], [1.526, 3.075, 6.88], [8.261, 9.441, 5.149], [9.142, 2.53, 10.574], [1.726, 1.472, 6.814], [9.913, 6.875, 11.567], [0.851, 6.856, 10.848], [8.939, 3.014, 5.795], [4.393, 4.19, 6.822], [9.164, 0.213, 7.272], [5.529, 4.785, 5.763], [3.823, 1.141, 10.155], [5.599, 0.946, 5.977], [9.341, 0.075, 5.654], [10.158, 9.789, 12.532], [7.541, 5.536, 7.333], [2.897, 3.779, 6.216], [2.029, 3.013, 10.829], [0.413, 10.182, 5.392], [8.28, 0.438, 8.592], [1.958, 7.236, 11.954], [4.138, 5.215, 8.055], [7.196, 8.347, 5.781], [1.375, 5.478, 10.214], [7.334, 7.894, 11.354], [0.632, 10.387, 10.038], [0.421, 0.365, 11.579], [1.5, 9.247, 9.243], [5.82, 4.027, 12.564], [1.435, 9.415, 7.632], [3.192, 10.084, 5.744], [8.231, 4.339, 5.092], [10.04, 3.804, 10.189], [5.116, 2.912, 7.518], [6.744, 0.899, 8.307], [8.47, 6.652, 9.43], [7.1, 5.345, 5.773], [7.702, 2.66, 6.818], [7.386, 6.855, 8.277], [3.02, 9.222, 9.827], [7.171, 6.848, 5.093], [1.121, 3.951, 9.89], [4.937, 5.778, 9.343], [2.91, 1.779, 11.331], [7.655, 2.907, 11.048], [4.315, 10.175, 9.594], [8.401, 6.727, 11.05], [7.138, 9.436, 10.961], [1.708, 10.411, 6.376], [7.702, 8.119, 7.31], [9.097, 1.572, 5.003], [4.34, 3.909, 13.165], [3.459, 5.159, 12.669], [4.488, 10.1, 7.973], [6.295, 1.896, 7.116], [0.808, 7.855, 9.589], [3.831, 2.373, 12.547], [5.653, 8.899, 5.799], [4.717, 10.113, 6.364], [10.487, 3.394, 6.306], [3.962, 6.396, 10.438], [3.453, 6.616, 11.959], [1.858, 7.74, 17.225], [4.533, 6.363, 23.453], [1.215, 6.224, 19.744], [2.866, 0.598, 19.6], [5.972, 9.866, 21.926], [9.954, 2.718, 18.195], [3.846, 9.473, 19.627], [7.33, 9.763, 16.175], [4.802, 3.154, 17.944], [1.816, 8.124, 19.202], [6.008, 8.078, 14.403], [6.317, 10.012, 19.722], [6.124, 6.334, 19.844], [2.091, 6.365, 23.402], [0.721, 2.866, 21.921], [9.784, 9.865, 23.453], [4.857, 1.116, 21.635], [10.133, 8.287, 18.857], [7.471, 1.142, 15.966], [9.199, 7.311, 16.77], [10.106, 8.116, 21.638], [7.228, 7.848, 16.048], [4.858, 8.114, 21.64], [4.274, 9.876, 13.855], [10.107, 4.616, 21.637], [7.228, 1.263, 19.259], [2.091, 2.866, 23.394], [7.574, 8.104, 18.271], [8.637, 4.614, 23.03], [5.974, 2.865, 21.931], [7.369, 4.735, 19.277], [9.784, 6.365, 23.453], [5.499, 8.118, 19.116], [5.412, 7.622, 17.076], [4.857, 4.614, 21.639], [2.133, 1.113, 21.439], [3.665, 7.144, 18.873], [0.722, 6.366, 21.927], [2.091, 9.869, 23.4], [3.385, 4.613, 23.027], [7.342, 2.868, 23.409], [7.385, 4.611, 21.446], [3.429, 4.784, 17.761], [2.089, 4.468, 19.269], [3.48, 6.701, 16.881], [7.385, 1.121, 21.446], [8.526, 2.956, 19.571], [7.384, 8.115, 21.445], [4.532, 9.864, 23.45], [3.385, 1.114, 23.024], [2.627, 10.493, 17.62], [5.971, 6.364, 21.929], [6.131, 1.617, 17.511], [3.386, 8.114, 23.028], [7.342, 9.869, 23.4], [5.891, 1.334, 14.82], [2.135, 4.617, 21.44], [1.2, 10.01, 19.834], [8.636, 8.115, 23.029], [9.785, 2.864, 23.45], [10.106, 1.115, 21.635], [8.68, 1.19, 17.742], [0.755, 3.0, 19.71], [4.532, 2.863, 23.453], [3.334, 2.635, 19.26], [0.837, 1.579, 17.073], [4.025, 1.406, 14.56], [7.342, 6.366, 23.402], [8.849, 6.133, 19.058], [3.418, 2.018, 16.522], [2.134, 8.115, 21.444], [0.722, 9.865, 21.925], [8.638, 1.115, 23.029], [8.446, 3.133, 15.174], [8.688, 4.19, 17.34], [1.915, 5.648, 15.605], [8.637, 8.56, 14.082], [10.005, 5.116, 15.423], [4.251, 3.507, 14.673], [8.806, 9.869, 13.408], [10.063, 2.265, 14.364], [2.164, 1.02, 16.605], [5.983, 2.872, 19.752], [1.094, 3.292, 14.927], [3.606, 7.671, 14.976], [9.001, 7.472, 18.317], [4.417, 7.724, 12.612], [0.84, 4.196, 17.349], [4.566, 8.395, 14.054], [8.559, 4.528, 15.832], [7.683, 10.223, 12.301], [0.967, 4.495, 15.802], [7.567, 5.589, 15.475], [6.123, 4.566, 17.766], [8.893, 0.615, 14.285], [2.161, 0.523, 15.164], [0.481, 7.316, 16.029]]}, "run_times": ["melt and quench of 2 cells with the learned potential PET-MAD, 64 runs (168 atoms): 2,181 to 4,657 s each on 4 vCPUs (AMD EPYC, Intel Xeon).", "r²SCAN relaxation, 128 runs (168 atoms): 106 to 568 s each on 16 vCPUs (AMD EPYC, Intel Xeon).", "HSE06 single point, 4 runs (168 atoms): 390 to 736 s each on 16 vCPUs (AMD EPYC, Intel Xeon)."]}